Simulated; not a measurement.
{"formula": "K4CeY3Te8", "space_group": "R-3m", "property": "band gap", "method": {"name": "HSE06, without phonons or spin–orbit coupling", "program": "dft", "known_error": "We have no test on such magnets, and in our tests on 44 magnetic insulators of 3d metals HSE06 missed the measured gap by 0.7 eV on average."}, "notes": ["Whether the gap is direct is left open, since the calculated cell is nearly 4 copies of a smaller one, whose bands it folds together.", "Spin–orbit coupling, which is left out, may narrow this gap.", "In our tests on 257 tellurides, it took 0.2 eV off the gap in the median, and up to 0.6.", "HSE06 with spin–orbit coupling isn't set up here for magnets.", "The remaining notes are on the crystal's structure and ground state.", "r²SCAN leaves the 4f electron of trivalent Ce at the Fermi level, which can make an insulator a metal. A partly filled 4f shell has several states in r²SCAN, and a calculation can end in one that is up to 0.1 eV per atom above the lowest.", "r²SCAN+rVV10 can choose the wrong magnetic order, or give one to a crystal that really has none."], "caution": "The crystal's structure or ground state is in some doubt; see the notes after the results.", "values": {"band_gap_eV": 2.0, "gap_type": null, "least_direct_gap_eV": null, "band_gap_with_spin_orbit_eV": null}, "structure": {"cell": {"a": 9.019, "c": 24.293}, "sites": [["K", "3a", 0, 0, 0], ["K", "9e", 0.5, 0, 0], ["Ce", "3b", 0, 0, 0.5], ["Y", "9d", 0.5, 0, 0.5], ["Te", "6c", 0, 0, 0.237], ["Te", "18h", 0.1627, 0.8373, 0.0952]], "relaxed_in": "r²SCAN+rVV10", "starting_structure": "a calculated one from the Alexandria database"}, "ground_state": {"method": "r²SCAN+rVV10", "program": "dft", "energy_above_hull_meV_per_atom": 3, "band_gap_eV": 0.95, "magnetic_order": "ferromagnetic", "kind_of_order_is_decided_in_this_method": false}, "notes_on_the_results": {"notes": ["The remaining notes are on the crystal's structure and ground state.", "The magnetic order is undecided, since the lowest states are too close to rank with confidence. The spins lie 9.0 Å or more apart and hardly couple, so they would be paramagnetic at all but the lowest temperatures."]}, "run_times": {"this_property": ["HSE06 single point with band energies (16 atoms, 16 k-points, bands at 3 k-points, spin-polarised): 2.9 min on 16 vCPUs (AMD EPYC)."]}}